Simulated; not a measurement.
{"series": "Ions by the loss of Cl from MoCl5L (L neutral), in the gas", "what_changes": "the ligand L", "about": "These values are gathered from the members' own records, and the series may have further members that aren't given here. A pair of members is compared in the methods that have both. The methods disagree on it if two put it in opposite orders, each by more than any stated margin, and it's otherwise too close to tell if one is within that margin. Signs are counted likewise. A percentage is null where the mean size is within the margin. Agreement between methods doesn't show that they're right.", "quantities": [{"quantity": "the threshold at 0 K of dissociative attachment, with the electron on what is lost, in eV"}, {"quantity": "the threshold at 0 K of dissociative ionisation, in eV", "methods_and_checks": ["A threshold is the least energy that an electron has to bring for the parts at rest, with no barrier or resonance calculated, and a negative one means that the step gives out energy. Single points in PySCF, in a triple-zeta basis with diffuse functions (quadruple zeta for CCSD(T)), on ωB97X-D3(BJ) structures, with a shared spin–orbit shift and, unless the value is vertical, zero-point energy. A member may never have been made. Each ion has the lowest form that any start reached. Other isomers weren't searched for, and may lie lower. The check that follows covers only the members that are marked as within it. On 16 measured thresholds of dissociative ionisation (of halomethanes, three hydrides and three carbonyls), ωB97M-V is off by a mean of 0.25 eV (2.1%), which passes the limit of 3% that was set beforehand, as do its trends."], "members": [{"member": "e⁻ + MoCl5(AsH3) → MoCl4(AsH3)⁺ + Cl + 2 e⁻ (L = AsH3, arsine)", "ωB97M-V": 10.22, "PBE0-D3(BJ)": 10.18, "r²SCAN-D4": 10.19, "B2GP-PLYP-D3(BJ)": 10.2}, {"member": "e⁻ + MoCl5(NHMe2) → MoCl4(NHMe2)⁺ + Cl + 2 e⁻ (L = NHMe2, dimethylamine)", "ωB97M-V": 9.96, "PBE0-D3(BJ)": 9.91, "r²SCAN-D4": 9.97, "B2GP-PLYP-D3(BJ)": 9.92}, {"member": "e⁻ + MoCl5(NMe3) → MoCl4(NMe3)⁺ + Cl + 2 e⁻ (L = NMe3, trimethylamine)", "ωB97M-V": 9.71, "PBE0-D3(BJ)": 9.69, "r²SCAN-D4": 9.76, "B2GP-PLYP-D3(BJ)": 9.68}, {"member": "e⁻ + MoCl5(py) → MoCl4(py)⁺ + Cl + 2 e⁻ (L = py, pyridine)", "ωB97M-V": 9.85, "PBE0-D3(BJ)": 9.82, "r²SCAN-D4": 9.88, "B2GP-PLYP-D3(BJ)": 9.82}, {"member": "e⁻ + MoCl5(OMe2) → MoCl4(OMe2)⁺ + Cl + 2 e⁻ (L = OMe2, dimethyl ether)", "ωB97M-V": 9.97, "PBE0-D3(BJ)": 9.94, "r²SCAN-D4": 9.98, "B2GP-PLYP-D3(BJ)": 9.93}, {"member": "e⁻ + MoCl5(thf) → MoCl4(thf)⁺ + Cl + 2 e⁻ (L = thf, tetrahydrofuran)", "ωB97M-V": 9.81, "PBE0-D3(BJ)": 9.78, "r²SCAN-D4": 9.82, "B2GP-PLYP-D3(BJ)": 9.78}, {"member": "e⁻ + MoCl5(SMe2) → MoCl4(SMe2)⁺ + Cl + 2 e⁻ (L = SMe2, dimethyl sulfide)", "ωB97M-V": 9.93, "PBE0-D3(BJ)": 9.88, "r²SCAN-D4": 9.92, "B2GP-PLYP-D3(BJ)": 9.9}], "agreement": {"margin": 0.05, "all methods": {"on_each_member's_sign": {"agree": 7, "disagree": 0}, "on_each_pair's_order": {"agree": 16, "disagree": 0, "too_close_to_tell": 5}}, "PBE0-D3(BJ) against ωB97M-V": {"on_each_member's_sign": {"agree": 7, "disagree": 0}, "on_each_pair's_order": {"agree": 17, "disagree": 0, "too_close_to_tell": 4}, "mean_difference": -0.0357, "mean_absolute_difference_as_percent_of_the_mean_size": 0.4, "mean_absolute_difference_in_changes_between_members_as_percent_of_their_mean_size": 7.1}, "r²SCAN-D4 against ωB97M-V": {"on_each_member's_sign": {"agree": 7, "disagree": 0}, "on_each_pair's_order": {"agree": 16, "disagree": 0, "too_close_to_tell": 5}, "mean_difference": 0.01, "mean_absolute_difference_as_percent_of_the_mean_size": 0.2, "mean_absolute_difference_in_changes_between_members_as_percent_of_their_mean_size": 16.3}, "B2GP-PLYP-D3(BJ) against ωB97M-V": {"on_each_member's_sign": {"agree": 7, "disagree": 0}, "on_each_pair's_order": {"agree": 17, "disagree": 0, "too_close_to_tell": 4}, "mean_difference": -0.0314, "mean_absolute_difference_as_percent_of_the_mean_size": 0.3, "mean_absolute_difference_in_changes_between_members_as_percent_of_their_mean_size": 4.1}}}, {"quantity": "the threshold at 0 K of dissociative attachment, with the electron on what remains, in eV"}]}